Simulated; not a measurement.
{"formula": "ScAgAl", "space_group": "P-6m2", "property": "core-level binding energy in X-ray photoemission", "of": {"line": "Al 2p3/2"}, "method": {"name": "HSE06 without the valence electrons' spin–orbit coupling, with a core electron lifted to the Fermi level on one atom in a supercell of 36 atoms, and the valence electrons relaxed (ΔSCF)", "program": "dft", "known_error": "In our tests without moments, this calculation in HSE06 missed 25 measured lines of B to Ti by 0.45 eV on average, mostly on the low side."}, "notes": ["The spins were started in the crystal's ferromagnetic order.", "The energies are the calculation's own, with no measured line to set their scale. In the supercell, the DFT code's search for a lower state of the electrons was off. Satellites, vibrations and surfaces are left out."], "caution": "Some of these results are doubtful; see the notes after them.", "structure": {"cell": {"a": 4.52, "c": 3.183}, "sites": [["Sc", "1a", 0, 0, 0], ["Ag", "1d", "1/3", "2/3", 0.5], ["Al", "1f", "2/3", "1/3", 0.5]], "relaxed_in": "r²SCAN", "starting_structure": "a calculated one from the Alexandria database"}, "values": {"binding_energy_from_the_fermi_level_eV": 72.14, "counted_from": "the Fermi level"}, "ground_state": {"method": "r²SCAN", "program": "dft", "energy_above_hull_meV_per_atom": 23, "magnetic_order": "ferromagnetic"}, "notes_on_the_results": {"notes": ["The same calculation in plain r²SCAN gives 73.62 eV. Part of that difference is the core's own, and alike in all of the element's crystals.", "The DFT code warns that with the hole the electrons may not have ended in the intended state or in the lowest, so that energy is less sure.", "The remaining notes are on the crystal's structure and ground state.", "Learned potentials relaxed some other structures of this formula and put them higher, and DFT didn't calculate them, so one may still be lower.", "DFT often gives a metal weak moments that the real one lacks, so this one's may not be real."]}, "run_times": {"this_property": ["HSE06 single point (3 atoms, 768 k-points, spin-polarised): 31 s on 16 vCPUs (AMD EPYC).", "HSE06 ΔSCF core-level binding energy from a ground state and a core-hole run (36 atoms, 4×4×4 k-mesh, spin-polarised): 1.7 h on 32 vCPUs (Intel Xeon).", "r²SCAN single point (3 atoms, 768 k-points, spin-polarised): 11 s on 4 vCPUs (AMD EPYC).", "r²SCAN ΔSCF core-level binding energy from a ground state and a core-hole run (36 atoms, 4×4×4 k-mesh, spin-polarised): 2.3 min on 16 vCPUs (AMD EPYC).", "Together these used 55 vCPU-hours."]}}